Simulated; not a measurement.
{"formula": "TaVMn4", "space_group": "F-43m", "property": "optical response and colour of a metal", "method": {"name": "r²SCAN", "program": "dft", "known_error": "In our tests on 21 metals, its reflectance near 633 nm missed the measured one by 4 percentage points in the median, but by 19 to 28 in copper, TiN and AuAl₂, and in an earlier test by 38 in VN."}, "notes": ["The spectrum is that of independent particles, without local fields or spin–orbit coupling. The free electrons' damping isn't calculated, but taken as 0.1 eV. The transitions between bands are smeared by 0.1 eV, and their lifetimes, which would smooth peaks and dips, are left out.", "A reflectance is a flat surface's at normal incidence, and the colour is that of its mirror reflection in daylight. They and ε are means over polarisations. The film is free-standing and has that mean ε, and the sunlight is AM1.5G. The sphere is far smaller than the wavelength, and a value for a range is a mean over photon energy.", "These are the figures of the magnetic order that is given, and can change much with that order. The plasma energy and colour can be far off if the moments are false. Its magnetic order, with its orbitals, has less symmetry than the structure, and so adds to any difference between polarisations. Domains, or warmth, would average that part out.", "The lowest plasmon is taken as the first energy at which ε₁ rises through zero with an ε₂ under 2, or under 5 if that zero is sharp. The strongest peak of energy loss can lie far higher. Over 8 eV ε₁ often grazes zero, so the plasmon can be many eV wide, and another zero could have counted. Its energy hasn't been tested against measurement.", "The remaining notes are on the crystal's structure and ground state.", "r²SCAN can give a metal moments that are too large, or that the real one lacks, and can choose the wrong order."], "caution": "The crystal's structure or ground state is in some doubt; see the notes after the results.", "values": {"unscreened_plasma_energy_of_free_electrons_eV": 1.77, "lowest_plasmon_eV": 9.85, "interband_onset_eV": null, "reflectance_percent": {"450 nm": 58, "550 nm": 58, "633 nm": 59, "650 nm": 58}, "permittivity_at_633_nm": {"ε1": 2.7, "ε2": 30}, "interband_ε2": {"0.5 eV": 92, "0.75 eV": 75, "1 eV": 57, "1.25 eV": 42, "1.5 eV": 39, "2 eV": 29, "3 eV": 21, "5 eV": 11}, "colour_CIELAB": {"L*": 81, "a*": 1, "b*": 0, "C*": 1}, "sunlight_absorbed_by_an_opaque_piece_percent": 38, "daylight_through_a_10_nm_film_percent": 15, "width_of_hyperbolic_range_eV": null, "absorption_of_a_small_sphere_in_water_um2_per_um3": {"400 to 700 nm": 10, "700 to 1350 nm": 3.6}, "mean_interband_ε2_from_800_to_2500_nm": 58}, "structure": {"cell": {"a": 6.872}, "sites": [["Ta", "4a", 0, 0, 0], ["V", "4c", 0.25, 0.25, 0.25], ["Mn", "16e", 0.624, 0.624, 0.624]], "relaxed_in": "r²SCAN", "starting_structure": "a calculated one from the Alexandria database"}, "ground_state": {"method": "r²SCAN", "program": "dft", "energy_above_hull_meV_per_atom": 148, "magnetic_order": "antiferromagnetic"}, "notes_on_the_results": {"notes": ["The free electrons' plasma energy is 1.77 eV (1.9 along c, 1.7 at 32° from a and 1.7 at 32° from b). The mean ε₁ first rises through zero at 1.69 eV, but with an ε₂ of 31 that is too damped to count as a plasmon. The lowest zero that is sharp, or has little loss, is the plasmon at 9.85 eV.", "The mean ε₂ of the transitions between bands is already over 1 at 0.3 eV, the lowest energy that is looked at, so no onset is given. A clear window, in which it stays under 1 just above the plasmon, is looked for only where the plasmon lies under 5 eV.", "The absorption of a small sphere of it in water has no strong, clear peak between 0.5 and 5 eV, but rises to 46 μm² per μm³ by 5 eV. The sphere's plasmon needs ε₁ near −3.5 and a small ε₂.", "From 1.51 eV to 1.76 eV, ε₁ is negative for one polarisation and positive for another, and that is the widest of several such stretches. But to count as hyperbolic it has to be larger in size than ε₂ in both, and no such range is 0.05 eV wide. Within that stretch it comes nearest at 1.72 eV, where ε is −2.0 + 29i along c and 2.1 + 30i along a.", "The order of its spins splits polarisations that the structure makes alike, so its contrast between polarisations and any hyperbolic range may owe something to that order, and aren't given as values.", "The remaining notes are on the crystal's structure and ground state.", "In its magnetic order, a distortion strains the crystal by up to 0.3% and shifts atoms by up to 0.04 Å, which is averaged out in the structure that is given."]}, "run_times": {"this_property": ["r²SCAN single point with independent-particle optics (12 atoms, 490 k-points, 245-point k-mesh for the optics, 198 bands, k·p interpolation between the k-points, spin-polarised): 74 s on 16 vCPUs (AMD EPYC)."]}}